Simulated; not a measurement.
{"formula": "Sr2YIrO6", "space_group": "P2_1/c", "property": "Bader charges", "method": {"name": "r²SCAN, with Bader's analysis of the density", "program": "our DFT code", "known_error": "In our tests on over 100 crystals, our DFT code's and VASP's mean charges of an element differed by 0.01 e in the median, and by about 0.3 e at most, in perchlorates, where our DFT code's match a calculation with all the electrons."}, "notes": ["A Bader charge is not an oxidation state: in a salt it's usually smaller, and in an alloy it also counts how the atoms share the space.", "Our own script averages the atoms' charges, and gives any maximum of the density on a bond between two like atoms of a non-metal or metalloid to those atoms.", "Electrons between the atoms, as in an electride, count as an atom's unless the density has a maximum there.", "The values leave out spin–orbit coupling.", "The remaining notes are on the crystal's structure and ground state.", "Without a U, r²SCAN can turn an insulating oxide or halide with moments into a metal.", "The magnetic orders were compared without spin–orbit coupling, which is strong on Ir, and can change which is lowest.", "r²SCAN can give a metal moments that are too large, or that the real one lacks, and can choose the wrong order."], "caution": "The crystal's structure or ground state is in some doubt; see the notes after the results.", "values": {"mean_charges_e": {"Sr": 1.62, "Y": 2.17, "Ir": 2.06, "O": -1.25}, "mean_basin_volumes_Å3": {"Sr": 16.5, "Y": 11.8, "Ir": 11.1, "O": 13.6}}, "structure": {"cell": {"a": 5.783, "b": 5.803, "c": 9.982, "beta": 124.95}, "sites": [["Sr", "4e", 0.2588, 0.0331, 0.7515], ["Y", "2a", 0, 0, 0], ["Ir", "2d", 0.5, 0, 0.5], ["O", "4e", 0.1959, 0.0145, 0.2657], ["O", "4e", 0.2674, 0.701, 0.0359], ["O", "4e", 0.3391, 0.2294, 0.0379]], "relaxed_in": "r²SCAN", "starting_structure": "a calculated one from the Materials Project"}, "ground_state": {"method": "r²SCAN", "program": "our DFT code", "energy_above_hull_meV_per_atom": 0, "magnetic_order": "ferromagnetic"}, "notes_on_the_results": {"notes": ["The remaining notes are on the crystal's structure and ground state.", "The gap depends on the magnetic order: on the k-points of the final runs in r²SCAN, an order with opposed spins at +11.5 meV per Ir has a gap of about 0.3 eV, where the given order has none.", "Spin–orbit coupling takes the ground state's density of states at the Fermi level from 0.32 to 0.23 per eV per atom.", "By the formula's charges, its Ir has four 5d electrons, and in an octahedron spin–orbit coupling usually leaves such an ion with no moment (J = 0). So the real crystal may well have no moments on Ir, and no order of them. In our tests K₂OsBr₆ and Ba₂YIrO₆ kept their moments even with the coupling, though both are really non-magnetic (Warzanowski et al., doi:10.1103/PhysRevB.108.125120, 2023; and Hammerath et al., arXiv:1707.06027, 2017)."]}, "run_times": {"this_property": ["Our DFT code, r²SCAN single point with Bader charges (20 atoms, 576 k-points, spin-polarised): 70 s on 16 vCPUs (AMD EPYC)."]}}